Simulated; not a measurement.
{"film": "amorphous In–Ga–Zn oxide (In:Ga:Zn = 2:1:1)", "defect": "one added H", "method": "Plane-wave PAW DFT in VASP 6.6.1, with the potentials In_d, Ga_d_GW, Zn, O and H, at 450 eV, in a periodic amorphous cell of about 72 metal atoms, made self-consistent at the one k-point (¼, ¼, ¼). Each run begins with a rough one in PBEsol, which in a charged cell gives a BRMIX warning, as it starts from neutral atoms. Every run is a single point at a structure that r²SCAN relaxed in our DFT code, in a cell that a learned potential had quenched. A defect's structure is a minimum from a search about one site. It needn't be the lowest there, nor its charge the stable one. The cell has one defect for about 100 O, and a uniform background cancels any charge. Its O are matched to the perfect film's by the least movement, which also names any vacant site, and a distance from the defect is from the nearest of that site and its H. r²SCAN and LAK are meta-GGAs, and HSE06 is a screened hybrid. A quadrupole coupling, as NMR sees it, is C_Q = eQV_zz/h, where V_zz is the largest principal value in size of the electric field gradient at the nucleus, with the atoms at rest and no spin. η is that tensor's asymmetry, from 0 to 1, and near 1 the sign of C_Q means little. Q is 2.85783 for ²H, −25.58 for ¹⁷O, 772 for ¹¹⁵In, 107 for ⁷¹Ga and 122 for ⁶⁷Zn, in mb (Pyykkö, Mol. Phys. 116, 1328, 2018), the last good to 8%. The cores are frozen, so their polarisation is left out. The atoms described are any H, any hydroxyl's O, the nearest metal to any H on metal and, where electrons are trapped, the nearby metal or pair of metals whose spheres gain most s electrons in r²SCAN. Beside an H, those must also match the metals that hold the electrons in our DFT code. If that leaves no O or no metal, the most changed one is added, which is that within 4 Å whose 1s level the defect moves most, up or down. In, Ga and Zn count as bonded to O within 2.65, 2.35 and 2.5 Å, and to H within 2.45, 2.2 and 2.25, and H to O within 1.3.", "film's_making": "The film is modelled by 8 cubic, periodic and stoichiometric cells of 171 atoms, with no surface and no hydrogen of their own. A learned potential cooled each from a melt, at 10 K/ps from 1,900 to 700 K, at no pressure. r²SCAN relaxed the cells to zero pressure, though a cube keeps a shear stress of about 1 GPa, and aged them: it put a vacancy (neutral, and +2) or a proton at each O, or a hydride beside each metal atom, relaxed, undid that and relaxed again, and kept any form that was over 0.04 eV lower with no O–O or metal–metal bond. A wider search can still find lower ones. A sputtered or ALD film isn't made so, and its structure may differ.", "known_errors": "Against PySCF's r²SCAN with all electrons in 11 small molecules, the gradients at In, Ga and Zn were on average 10 to 12% too small with the usual potentials, and 2 to 4% with semicore ones, which free the next s and p shells. With either they were about 4% too small at O, and 3% too large at H. In four cells of amorphous InGaZnO₄, semicore potentials raised In's by 10%, Ga's by 9% and Zn's by 4%. No value here is corrected for that. In five defects' cells with the usual potentials, a cutoff of 600 eV or four k-points moved an element's in r²SCAN by under 1% on average. No larger cell was tried, and no second code has repeated a film.", "lab_check": "Against seven measured couplings of Zn, Ga and O in crystalline oxides and hydroxides, r²SCAN's median miss was 20%, which misses our bar of 15%, LAK's 20% and HSE06's 18%. r²SCAN's were 20 to 26% too small at three Ga, 43% at the one Zn, and up to 17% too large at three O. With semicore potentials, which we tried afterwards, its median miss was 18%. We found none at In or H, or in a film.", "series": "Quadrupole couplings: added H atoms in amorphous In–Ga–Zn oxide (In:Ga:Zn = 2:1:1)", "cell": {"name": "cell 8, site 152", "atoms_with_no_defect": "In36 Ga18 Zn18 O99", "side_Å": 12.94, "film's_density_g/cm³": 6.1}, "charge": "−1", "hydrogen_is": "H on metal", "atoms_within_4_Å_of_the_defect_or_described_below,_by_their_numbers_in_this_cell,_xyz_in_Å": "H 171: 0.00 0.00 0.00; In 20: 0.00 -1.31 1.28; In 19: 0.01 1.85 0.46; O 133: 2.11 1.21 -0.29; O 160: -1.36 1.89 -1.06; Zn 60: -1.79 0.33 -1.97; O 152: -1.76 -0.47 2.01; O 113: -1.14 -2.66 -0.06; O 138: 1.76 -1.30 -1.92; O 92: 1.70 -2.42 0.55; Zn 55: 0.54 -2.74 -1.13; In 23: 3.07 -0.73 -0.13; O 108: 0.97 -0.35 2.99; Zn 61: -2.96 0.68 0.97; O 153: -1.18 -1.34 -2.69; O 155: -1.84 2.28 1.64; O 135: 0.60 0.99 -3.15; O 168: -3.29 -0.40 -0.78; O 154: 0.77 2.13 2.55; Zn 67: 2.23 1.43 -2.25; Ga 39: 0.46 -0.84 -3.38; In 33: -1.13 1.05 3.33; Ga 41: -2.95 -2.18 -0.30; O 125: 0.99 3.56 -0.15; Ga 52: 2.33 1.02 2.89; O 132: -0.24 -2.94 2.63", "about_this_form": ["This form came from a search for H on metal, which usually isn't the lowest at this charge: in r²SCAN a hydroxyl beside a metal–metal bond is often lower."], "nuclei": [{"nucleus": "²H of atom 171", "is": "an H on metal", "neighbours_(and_how_many_O_each_metal_has)": "In at 1.83 Å (5 O), In at 1.91 Å (5 O); nearest O at 2.45 and 2.56 Å", "C_Q_MHz": {"r²SCAN": 0.056, "LAK": 0.058, "HSE06": 0.057}, "η": {"r²SCAN": 0.4, "LAK": 0.39, "HSE06": 0.42}}, {"nucleus": "¹⁷O of atom 152", "is": "the most changed O within 4 Å", "neighbours_(and_how_many_O_each_metal_has)": "Zn at 1.96 Å (4 O), In at 2.09 Å (5 O), In at 2.11 Å (7 O)", "from_the_defect_Å": 2.72, "in_the_perfect_film": "Zn at 1.98 Å (5 O), In at 2.07 Å (6 O), In at 2.15 Å (7 O), In at 2.28 Å (6 O)", "moved_from_there_Å": 0.9, "in_the_perfect_film_in_r²SCAN": {"C_Q_MHz": 1.72, "η": 0.56}, "C_Q_MHz": {"r²SCAN": 2.97, "LAK": 2.76, "HSE06": 3.1}, "η": {"r²SCAN": 0.5, "LAK": 0.58, "HSE06": 0.43}}, {"nucleus": "¹¹⁵In of atom 20", "is": "the nearest metal to an H on metal", "neighbours": "O at 2.09, 2.13, 2.15, 2.19 and 2.22 Å; H at 1.83 Å; nearest metal Zn at 2.85 Å", "from_the_defect_Å": 1.83, "in_the_perfect_film": "O at 2.07, 2.15, 2.15, 2.17, 2.20 and 2.23 Å; nearest metal Zn at 2.86 Å", "moved_from_there_Å": 0.24, "in_the_perfect_film_in_r²SCAN": {"C_Q_MHz": -150, "η": 0.74}, "C_Q_MHz": {"r²SCAN": 182, "LAK": 181, "HSE06": 188}, "η": {"r²SCAN": 0.3, "LAK": 0.32, "HSE06": 0.3}}], "other_atoms_within_4_Å": {"columns": "the atom (and its neighbours), its distance from the defect in Å, C_Q in MHz in the perfect film in r²SCAN, the same here in r²SCAN, LAK and HSE06, and η here in r²SCAN", "rows": ["In 19 (5 O and 1 H, was 6 O) 1.91 106 -144 -143 -150 0.81", "O 133 (In2GaZn, was In3) 2.45 4.81 3.28 3.15 3.35 0.63", "O 160 (InGaZn, was InGaZn2) 2.56 3.43 5.24 4.88 5.42 0.35", "Zn 60 (4 O) 2.68 -30.2 -29.6 -29.9 -31.1 0.24", "O 113 (InGaZn2) 2.90 4.00 3.64 3.47 3.74 0.56", "O 138 (InGa2Zn) 2.91 1.49 -1.16 -1.13 -1.20 0.58", "O 92 (In3Zn) 3.01 -2.05 -2.61 -2.45 -2.76 0.65", "Zn 55 (4 O) 3.01 21.7 22.8 23.3 23.3 0.53", "In 23 (6 O) 3.15 240 -167 -165 -175 0.79", "O 108 (In3Ga) 3.16 -3.90 4.09 3.89 4.21 0.65", "Zn 61 (4 O, was 5 O) 3.19 29.7 30.2 30.8 30.5 0.69", "O 153 (InGaZn) 3.23 2.33 2.03 1.92 2.02 0.61", "O 155 (In3Zn) 3.36 -3.54 -3.59 -3.42 -3.77 0.20", "O 135 (InGaZn) 3.36 4.04 4.21 3.95 4.36 0.86", "O 168 (InGaZn2) 3.40 3.88 3.70 3.60 3.81 0.74", "O 154 (In3Ga) 3.41 1.91 1.94 1.81 2.00 0.76", "Zn 67 (4 O) 3.47 -31.1 29.6 30.1 29.9 0.42", "Ga 39 (5 O) 3.51 9.0 -10.8 -11.0 -11.4 0.64", "In 33 (7 O) 3.67 -166 240 238 251 0.42", "Ga 41 (4 O) 3.68 -16.3 -13.0 -13.1 -13.6 0.99", "O 125 (In2Ga) 3.70 3.60 3.65 3.34 3.86 0.60", "Ga 52 (5 O) 3.85 16.7 14.4 14.3 14.8 0.80", "O 132 (In3Ga) 3.95 -2.05 -1.98 -1.92 -2.03 0.94"]}, "run_times": ["r²SCAN ground state, with core levels and field gradients, in VASP, 2 runs (171 to 172 atoms): 744 to 1,074 s each on 16 vCPUs (Intel Xeon).", "LAK ground state, with core levels and field gradients, in VASP (172 atoms): 970 s on 16 vCPUs (AMD EPYC).", "HSE06 ground state, with core levels and field gradients, in VASP (172 atoms): 3,082 s on 16 vCPUs (AMD EPYC)."]}